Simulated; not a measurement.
{"material": "AlN with La on 25% of the cation sites, with the dopants filling whole columns along c, stress-free", "series": ["AlN with 12 La on cation sites, in a cell of 48 formula units, stress-free: the dopants' arrangement changes", "AlN with 12 X on cation sites, in a cell of 48 formula units, with the dopants filling whole columns along c, stress-free: the element X changes", "AlN with n La on cation sites, in a cell of 48 formula units, with the dopants filling whole columns along c, stress-free: the number n changes"], "method": "Plane-wave PAW DFT in our DFT code, with static nuclei, in a neutral periodic cell of 48 formula units, Al36La12N48. Structures were searched with the learned potential PET-MAD, which also proposed the steps, and relaxed on r²SCAN+rVV10's forces at the k-point (¼, ¼, ¼). Values in r²SCAN, PBEsol and LDA are each relaxed again in that functional, on its own lattice, and HSE06's are single points on the r²SCAN+rVV10 structures. Energies, gaps and charges are taken on four k-points that include Γ, after a search for lower electronic states, which also tries spin in the main method, and in the others if the gap is narrow. A gap is between the last filled and the first empty level there, a defect's included. The smooth cutoff is centred at 570 eV, or 510 eV in HSE06. The cell's size and c/a are free, and it keeps its hexagonal or cubic shape. Coordinations are Hoppe's effective ones, with their weighted bond lengths. The layered structure is the wurtzite's own cell, relaxed with each column's mean buckling held at zero, so it needn't be a minimum. Rock salt and zinc blende have a quasi-random arrangement of their own. Two cells' levels are lined up by the mean electrostatic potential at their N atoms. There is no vibrational, surface or interface energy.", "known_errors": ["The checks against measurements give mean differences, for r²SCAN+rVV10 unless another method is named. Our marks were set beforehand. A value's is in brackets, and changes between compositions or stresses have to be within 50% of their size, with 80% going the right way.", "The lattice constant a, against AlScN and GaScN films: 0.8% off on 13 values (mark 1%); the changes are 31% off; 9 of 9 go the right way. This met our marks.", "The ratio c/a, against AlScN, AlBN, GaScN and ZnMgO films: 0.9% off on 20 values (mark 1.5%); the changes are 33% off; 12 of 12 go the right way. This met our marks.", "The HSE06 gap, against AlScN, AlBN, AlYN and ZnMgO films: 12% off on 13 values (mark 10%); the changes are 39% off; 7 of 8 go the right way. This missed our marks.", "The dopant's share past which rock salt is lower than wurtzite, against where it first appears in films: 33% off on 4 values (mark 25%). This missed our marks. It's 49% against 35 to 40% in AlScN, 37% against 58% in ZnMgO, and 19% against 30% in AlCrN.", "Other dopants weren't checked, nor the effects of vacancies or strain.", "VASP's r²SCAN+rVV10 differs by 1% on 7 energies (of 339 meV per formula unit on average).", "In undoped crystals, on 33 energies (of 350 meV per formula unit on average), the differences from the RPA are 3% for r²SCAN+rVV10, 5% for r²SCAN, 9% for PBEsol, 6% for LDA and 4% for HSE06.", "A doped cell's stress-free phases are searched twice, the second time harder. So a lower form may remain.", "Another quasi-random arrangement of the dopants changed 36 energies between phases by 5% on average, and 27 meV per formula unit at most."], "energy_over_the_wurtzite_phase_meV_per_formula_unit": {"zinc blende": {"r²SCAN+rVV10": 154.0, "r²SCAN": 152.5, "PBEsol": 146.5, "LDA": 150.7, "HSE06": 159.7, "methods_agree_on_the_sign": "yes"}}, "lowest_of_these": {"r²SCAN+rVV10": "wurtzite", "r²SCAN": "wurtzite", "PBEsol": "wurtzite", "LDA": "wurtzite", "HSE06": "wurtzite"}, "changes": {"from": "AlN with La on 25% of the cation sites, stress-free", "the wurtzite phase's own energy, in meV per formula unit": {"r²SCAN+rVV10": -52.8, "r²SCAN": -51.5, "PBEsol": -49.6, "LDA": -52.2, "HSE06": -52.5, "methods_agree_on_the_sign": "yes"}, "the zinc blende phase's energy over the wurtzite phase's, in meV per formula unit": {"r²SCAN+rVV10": 52.8, "r²SCAN": 51.6, "PBEsol": 49.6, "LDA": 52.3, "HSE06": 52.5, "methods_agree_on_the_sign": "yes"}, "the wurtzite phase's gap, in eV": {"r²SCAN+rVV10": 0.07, "r²SCAN": 0.07, "PBEsol": 0.03, "LDA": 0.07, "HSE06": 0.06, "methods_agree_on_the_sign": "too close to tell"}, "the wurtzite phase's last filled and first empty levels, in eV": {"HSE06": [0.14, 0.21]}}, "phases": {"wurtzite": {"search": "PET-MAD relaxed 51 starts, of which 51 kept this phase, and r²SCAN+rVV10 refined 2.", "r²SCAN+rVV10": {"a_A": 3.307, "c_A": 5.273, "c_over_a": 1.594, "mean_u": 0.3845, "least_and_most_buckling_of_a_column_A": [0.1, 0.91], "volume_per_cation_site_A3": 24.97, "by_element": {"Al": {"coordination": 3.9, "bond_A": 1.919, "bader_charge_e": 2.48}, "La": {"coordination": 4.3, "bond_A": 2.401, "bader_charge_e": 1.82}, "N": {"coordination": 3.2, "bond_A": 1.933, "bader_charge_e": -2.31}}}, "r²SCAN": {"a_A": 3.315, "c_A": 5.283}, "PBEsol": {"a_A": 3.309, "c_A": 5.264}, "LDA": {"a_A": 3.281, "c_A": 5.224}, "gap_eV": {"r²SCAN+rVV10": 2.39, "r²SCAN": 2.43, "PBEsol": 1.91, "LDA": 1.98, "HSE06": 3.16}}, "layered hexagonal (held flat)": {"not_found": "In r²SCAN+rVV10 it distorted past our own limit of 0.40 Å rms. It ended 0.91 Å rms from that lattice's sites. That end lies at +314.1 meV per formula unit from the wurtzite phase."}, "rock salt": {"search": "PET-MAD relaxed 27 starts, of which 0 kept this phase, and r²SCAN+rVV10 refined 2.", "not_found": "In r²SCAN+rVV10 it distorted past our own limit of 0.40 Å rms. It ended 0.61 Å rms from that lattice's sites. That end lies at +414.8 meV per formula unit from the wurtzite phase."}, "zinc blende": {"search": "PET-MAD relaxed 51 starts, of which 51 kept this phase, and r²SCAN+rVV10 refined 2.", "r²SCAN+rVV10": {"a_A": 4.651, "volume_per_cation_site_A3": 25.15, "by_element": {"Al": {"coordination": 3.9, "bond_A": 1.923, "bader_charge_e": 2.47}, "La": {"coordination": 4.0, "bond_A": 2.353, "bader_charge_e": 1.78}, "N": {"coordination": 3.2, "bond_A": 1.935, "bader_charge_e": -2.3}}}, "r²SCAN": {"a_A": 4.66}, "PBEsol": {"a_A": 4.651}, "LDA": {"a_A": 4.613}, "gap_eV": {"r²SCAN+rVV10": 2.25, "r²SCAN": 2.27, "PBEsol": 1.77, "LDA": 1.83, "HSE06": 3.02}, "last_filled_and_first_empty_levels'_shifts_from_the_wurtzite_phase_eV": {"HSE06": [-0.12, -0.26]}}}, "r²SCAN+rVV10_structure_of_the_wurtzite_phase": {"cell_A": [[9.922, 0.0, 0.0], [0.0, 11.457, 0.0], [0.0, 0.0, 10.546]], "fractional_positions": {"Al": "0.9838 0.9995 0.9933; 0.1446 0.2518 0.9892; 0.9926 0.1585 0.2418; 0.1718 0.4070 0.2501; 0.9838 0.9995 0.4933; 0.1446 0.2518 0.4892; 0.9926 0.1585 0.7418; 0.1718 0.4070 0.7501; 0.0003 0.5081 0.0010; 0.1434 0.7604 0.9973; 0.0064 0.6823 0.2393; 0.1447 0.9265 0.2527; 0.0003 0.5081 0.5010; 0.1434 0.7604 0.4973; 0.0064 0.6823 0.7393; 0.1447 0.9265 0.7527; 0.5057 0.2345 0.0077; 0.3201 0.1687 0.2534; 0.5057 0.2345 0.5077; 0.3201 0.1687 0.7534; 0.5012 0.7640 0.0016; 0.4981 0.9388 0.2485; 0.5012 0.7640 0.5016; 0.4981 0.9388 0.7485; 0.6749 0.9927 0.9914; 0.8250 0.2408 0.0033; 0.6704 0.1376 0.2415; 0.6749 0.9927 0.4914; 0.8250 0.2408 0.5033; 0.6704 0.1376 0.7415; 0.6824 0.5027 0.0303; 0.8390 0.7555 0.0004; 0.8442 0.9231 0.2410; 0.6824 0.5027 0.5303; 0.8390 0.7555 0.5004; 0.8442 0.9231 0.7410", "La": "0.3278 0.9948 0.0000; 0.5400 0.3766 0.2648; 0.3278 0.9948 0.5000; 0.5400 0.3766 0.7648; 0.3254 0.4838 0.0014; 0.3178 0.6775 0.2403; 0.3254 0.4838 0.5014; 0.3178 0.6775 0.7403; 0.8769 0.4105 0.2560; 0.8769 0.4105 0.7560; 0.6637 0.7043 0.2537; 0.6637 0.7043 0.7537", "N": "0.9963 0.0072 0.1785; 0.1506 0.2492 0.1779; 0.9892 0.1618 0.4298; 0.1168 0.4030 0.4186; 0.9963 0.0072 0.6785; 0.1506 0.2492 0.6779; 0.9892 0.1618 0.9298; 0.1168 0.4030 0.9186; 0.0611 0.5304 0.1690; 0.1384 0.7817 0.1740; 0.9915 0.6654 0.4256; 0.1242 0.9102 0.4283; 0.0611 0.5304 0.6690; 0.1384 0.7817 0.6740; 0.9915 0.6654 0.9256; 0.1242 0.9102 0.9283; 0.3133 0.0053 0.2408; 0.4948 0.1852 0.1752; 0.3273 0.2106 0.4291; 0.5390 0.3968 0.5027; 0.3133 0.0053 0.7408; 0.4948 0.1852 0.6752; 0.3273 0.2106 0.9291; 0.5390 0.3968 0.0027; 0.3412 0.4663 0.2389; 0.4769 0.8026 0.1652; 0.3239 0.6980 0.4683; 0.5310 0.9090 0.4192; 0.3412 0.4663 0.7389; 0.4769 0.8026 0.6652; 0.3239 0.6980 0.9683; 0.5310 0.9090 0.9192; 0.6762 0.9857 0.1783; 0.8231 0.2173 0.1803; 0.6655 0.1578 0.4283; 0.8394 0.4144 0.4897; 0.6762 0.9857 0.6783; 0.8231 0.2173 0.6803; 0.6655 0.1578 0.9283; 0.8394 0.4144 0.9897; 0.6933 0.5145 0.2063; 0.8644 0.7708 0.1747; 0.6652 0.6693 0.4874; 0.8309 0.9147 0.4279; 0.6933 0.5145 0.7063; 0.8644 0.7708 0.6747; 0.6652 0.6693 0.9874; 0.8309 0.9147 0.9279"}}, "run_times": ["one phase's search with PET-MAD, and its r²SCAN+rVV10 relaxations in our DFT code, 4 runs (96 atoms): 165 to 484 s each on 8 vCPUs (AMD EPYC, Intel Xeon).", "one phase's search with PET-MAD, and its r²SCAN+rVV10 relaxations in our DFT code, 2 runs (96 atoms): 220 to 523 s each on 4 vCPUs (AMD EPYC).", "one route's r²SCAN+rVV10 relaxations and elastic bands in our DFT code, with starts and steps from PET-MAD (96 atoms): 7,171 s on 8 vCPUs (AMD EPYC).", "r²SCAN+rVV10 single points in our DFT code, with a search for lower electronic states and Bader charges (96 atoms): 478 s on 8 vCPUs (AMD EPYC).", "the phases, bands and saddle relaxed again in r²SCAN, in our DFT code, with steps from PET-MAD (96 atoms): 3,935 s on 8 vCPUs (Intel Xeon).", "r²SCAN single points in our DFT code, with a search for lower electronic states (96 atoms): 229 s on 8 vCPUs (Intel Xeon).", "the phases, bands and saddle relaxed again in PBEsol, in our DFT code, with steps from PET-MAD (96 atoms): 3,490 s on 8 vCPUs (AMD EPYC).", "PBEsol single points in our DFT code, with a search for lower electronic states (96 atoms): 212 s on 8 vCPUs (Intel Xeon).", "the phases, bands and saddle relaxed again in LDA, in our DFT code, with steps from PET-MAD (96 atoms): 4,352 s on 8 vCPUs (AMD EPYC).", "LDA single points in our DFT code, with a search for lower electronic states (96 atoms): 60 s on 8 vCPUs (Intel Xeon).", "HSE06 single points in our DFT code, with a search for lower electronic states (96 atoms): 41 s on one H100."]}